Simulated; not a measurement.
{"formula": "C12H8Cl2N2Pb", "space_group": "C2/c", "property": "lattice thermal conductivity", "of": {"temperature_K": 600}, "method": {"name": "the phonons' Boltzmann equation by relaxation times, with three-phonon and isotope scattering, and wave-like tunnelling between branches, on forces from r²SCAN+rVV10", "program": "The DFT code and phono3py 4.13, with our own scripts for the force constants", "known_error": "In our tests near 300 K, some in PBEsol, crystals that were too anharmonic for this method or had imaginary modes came out at 0.3 to 4 times the measured value."}, "notes": ["Hydrogen's zero-point motion is large, and its effect on the force constants is left out. An element's sites are numbered in the order in which the structure lists them.", "Wavevectors q are in the reciprocal axes of the conventional cell.", "The vibrations are calculated without spin–orbit coupling, which can shift them with such heavy atoms.", "The remaining notes are on the crystal's structure and ground state.", "Without spin–orbit coupling, the gap in r²SCAN+rVV10 of a halide of Tl or Pb is typically about 10% too narrow."], "caution": "Some of these results are doubtful; see the notes after them.", "values": {"conductivity_W_per_m_K": null}, "structure": {"cell": {"a": 15.591, "b": 10.128, "c": 8.1, "beta": 103.99}, "sites": [["N", "8f", 0.0718, 0.245, 0.3884], ["H", "8f", 0.0676, 0.2061, 0.8685], ["H", "8f", 0.1652, 0.341, 0.5698], ["H", "8f", 0.1838, 0.0828, 0.0695], ["H", "8f", 0.2427, 0.1344, 0.6938], ["Pb", "4e", 0, 0.4532, 0.25], ["C", "8f", 0.037, 0.1145, 0.8145], ["C", "8f", 0.0382, 0.1285, 0.3205], ["C", "8f", 0.0763, 0.0064, 0.3851], ["C", "8f", 0.1421, 0.2448, 0.5187], ["C", "8f", 0.1524, 0.0095, 0.52], ["C", "8f", 0.1851, 0.1289, 0.5878], ["Cl", "8f", 0.1253, 0.4118, 0.048]], "relaxed_in": "r²SCAN+rVV10", "starting_structure": "a measured one from the Crystallography Open Database"}, "ground_state": {"method": "r²SCAN+rVV10", "program": "dft", "energy_above_hull_meV_per_atom": 183, "magnetic_order": "none"}, "notes_on_the_results": {"notes": ["The conductivity isn't settled, since the fitted force constants give imaginary phonons, among them one of 21i cm⁻¹ at q = (0, 1/2, 0) (in the Brillouin zone of C2/c), with 66% of its kinetic energy on C (17% on C1 and 15% on C5) and 17% on Cl, so the crystal may be unstable at 0 K in this method, though the error from the fit or the k-points can be as large in a soft mode.", "With the imaginary modes simply left out, phono3py gives 20 W/(m K) at 600 K, as a mean over directions, with principal values from 0.35 to 34. That is by relaxation times and tunnelling, and without four-phonon scattering. It may be far off, and counts as no value. In our test in DFT, five real crystals with modes of up to 110i cm⁻¹ came out at 0.3 to 1.9 times their measured conductivities.", "Its harmonic spectrum, by frozen waves, leaves it unsettled whether any mode is imaginary. The lowest came out at 14i cm⁻¹ at q = (0, 1/2, 0)."]}, "run_times": {"this_property": ["Drawing of randomly displaced supercells: 7 s on 4 vCPUs (AMD EPYC).", "r²SCAN+rVV10 single point, 74 runs: from 12 s (200 atoms, 2 k-points) to 78 s (250 atoms, 4 k-points) on 16 vCPUs, summing to 38 min.", "r²SCAN DFPT permittivity and Born charges with their ground state (50 atoms, 30 k-points, further k-points of its own for the field's response): 20 s on 16 vCPUs (AMD EPYC).", "phono3py, harmonic phonons, after a fit of force constants to given forces (50 atoms, 90 q-points): 15 min on 16 vCPUs (AMD EPYC).", "phono3py, phonon Boltzmann transport by relaxation times with three-phonon scattering, after a fit of force constants to given forces (50 atoms, 90 q-points): 22 min on 16 vCPUs (AMD EPYC).", "Together these used 20 vCPU-hours."]}}